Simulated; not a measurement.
{"formula": "Sr2ZnS3", "space_group": "Pnma", "property": "point defect", "of": {"defect": "interstitial Sr"}, "method": {"name": "r²SCAN supercell at one k-point, searched from several starting structures in PBEsol, corrected for its size, and set against HSE06's band edges", "program": "VASP 6.6.1, with our DFT code for the band edges and the permittivity, and pydefect 0.10.1 for the correction"}, "notes": ["Charges from +2 to 0 were calculated, in a supercell of 96 atoms whose images lie 11.8 Å apart. There, at one mean-value k-point, away from Γ, VASP relaxed seven defect structures with PBEsol, and then, with r²SCAN, the best at each charge that the defect held. A relaxation stops, often at its first step in the second functional, once it is predicted to gain under 4 meV more in the first or 8 meV in the second, and that gain is counted. One that runs out of steps may have up to 50 meV left. The size correction (after Kumagai and Oba) uses a static permittivity of 11.5 to 12.2 by axis.", "Only its likeliest places were calculated, so a lower one may have been missed. Only the nearest neighbours are listed, so longer bonds may be left out. HSE06 often makes so wide a gap too narrow, by a few tenths of an eV or, in the widest, by over 2 eV, so levels may lie further from one edge or both than is given, and one just inside the true gap may be missed. The edges' error also passes into the formation energies of charged states, and of those with a shallow or localised carrier.", "The remaining notes are on the crystal's structure and ground state.", "The gap in r²SCAN is typically 20 to 30% too narrow, by our tests."], "caution": "Some of these results are doubtful; see the notes after them.", "values": {"host_band_gap_eV": 3.38, "stable_charges": [2, 1], "further_charges_may_be_stable": true, "transition_levels": [{"charges": "+2/+1", "above_valence_band_eV": null, "below_conduction_band_eV": null}], "formation_energy_with_fermi_level_at_valence_band_top_eV": {"+2": -0.08, "+1": null}, "formation_energy_with_fermi_level_in_mid_gap_eV": 3.29, "growth_for_these_energies": {"favours_the_defect": "most", "chemical_potentials_from_elements_at_0_K_eV": {"Sr": -2.96}, "in_equilibrium_with": ["the phases into which the crystal would decompose, in its place", "elemental Zn", "solid SrS from the Materials Project", "solid ZnS from the Materials Project"]}, "opposite_growth": {"chemical_potentials_from_elements_at_0_K_eV": {"Sr": -4.93}, "in_equilibrium_with": ["the phases into which the crystal would decompose, in its place", "elemental S", "solid SrS from the Materials Project"], "adds_to_formation_energy_eV": 1.96}}, "structure": {"cell": {"a": 8.481, "b": 4.072, "c": 16.438}, "sites": [["Sr", "4c", 0.0804, 0.25, 0.2149], ["Sr", "4c", 0.2424, 0.25, 0.9579], ["Zn", "4c", 0.128, 0.25, 0.6338], ["S", "4c", 0.0061, 0.25, 0.4006], ["S", "4c", 0.1812, 0.25, 0.7737], ["S", "4c", 0.3737, 0.25, 0.5719]], "relaxed_in": "r²SCAN", "starting_structure": "a calculated one from the Materials Project"}, "ground_state": {"method": "r²SCAN", "program": "our DFT code", "energy_above_hull_meV_per_atom": 36, "magnetic_order": "none"}, "notes_on_the_results": {"notes": ["Aligned by the mean electrostatic potential, HSE06's valence-band top lies 0.43 eV below r²SCAN's, and its conduction-band bottom 0.16 eV above r²SCAN's, whose gap is 2.79 eV with the supercell's settings. Unless it is said below, a deep level stays put while those edges move, so its depth changes by that edge's shift.", "The level (+2/+1) isn't settled: at a charge of +1, the search for a trapped electron found only one that has at most a quarter of its orbital on any one atom, and whose depth this method can't give. At a charge of 0 the electron has a wide orbital made of the band's own states, so that electron's energy is counted from the conduction-band bottom, and moves with it from r²SCAN to HSE06.", "At a charge of +2, it has 6 S at 2.86 to 3.19 Å and 3 Sr at 3.05 to 3.14 Å. At a charge of 0, it has 6 S at 2.86 to 3.23 Å and 3 Sr at 3.06 to 3.15 Å.", "These energies put the crystal 36 meV per atom above its competing phases of other formulas, so it is taken as level with them, which narrows the chemical potentials' range or fixes them. From its element at 0 K, whatever else that would form, it costs 2.96 eV less.", "No run was made at a negative charge, since the search stops where PBEsol shows no level of the defect's own for more electrons, so such a state isn't ruled out.", "These further numbers aren't settled. A state at a charge of +1 isn't counted, since a carrier might trap itself more deeply. If it is counted, then by r²SCAN's own states, at +2, +1 and 0, (+2/+1) lies 0.20 eV below the conduction-band bottom. A carrier in a wide orbital is counted from its band edge there, and moves with it from r²SCAN to HSE06. The energy of an electron in a wide orbital depends on the cell. At its one k-point, the perfect crystal's lowest empty level lies 0.25 eV above the conduction-band bottom. At a charge of +1 the search for a trapped electron found one that is bound by 0.53 eV, but only 15% of it lies on its leading atom. The distortion that traps the electron costs 0.31 eV, so that its light would peak at 2.54 eV.", "Whether a charge more negative than +1 is stable isn't known, since that turns on an energy that this method can't give.", "These numbers aren't settled, and are only for information. With the Fermi level at the valence-band top, the formation energy came out at 3.11 eV or less at a charge of +1 and 6.48 eV at 0. A bound isn't a run's energy, but that of the next charge with a weakly bound carrier added.", "With the Fermi level less than 0.04 eV above the valence-band top its energy is below zero, so it would form until it had pushed the Fermi level back."], "on_the_method": {"known_error": "This sort of defect wasn't checked systematically, but donors' levels deeper than 0.1 eV were 0.4 eV from measured ones on average, and anion vacancies' 0.6 eV; formation energies were 0.5 eV off for Schottky and Frenkel pairs, nearly all in halides, and a like calculation of neutral oxygen vacancies was 0.8 eV off."}}, "run_times": {"this_property": ["Our DFT code, r²SCAN single point (24 atoms, 16 k-points): 11 s on 4 vCPUs (AMD EPYC 9R45).", "Our DFT code, HSE06 single point (24 atoms, 24 k-points): 1.8 min on 32 vCPUs (AMD EPYC).", "Our DFT code, r²SCAN single point with band energies (24 atoms, 32 k-points, bands at 4 k-points): 33 s on 4 vCPUs (AMD EPYC).", "Our DFT code, r²SCAN DFPT Γ-point phonons, permittivity and Born charges with their ground state (24 atoms, 30 k-points, further k-points of its own for the field's response): 2.3 min on 16 vCPUs (AMD EPYC).", "pydefect, finite-size charge corrections, 14 runs: 2 to 6 s each on 4 vCPUs (Intel Xeon), summing to 43 s.", "Its runs, timed or not, include those on the perfect crystal, and any on an element, but not those behind its hull of competing phases."]}}